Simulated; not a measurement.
{"formula": "V4C", "space_group": "I4_1/amd", "property": "electric field gradients and quadrupole couplings", "method": {"name": "r²SCAN", "program": "dft", "known_error": "In our tests on 74 crystals, 83 quadrupole couplings of various elements lay typically 10% from the measured ones, and within 25% four times in five, though small ones can be far off."}, "notes": ["The gradients are for atoms at rest. Vzz is the tensor's principal value of largest size. A coupling is the size of eQVzz/h, for the isotope's tabulated quadrupole moment Q (Stone, IAEA, INDC(NDS)-0833, 2021)."], "caution": "Some of these results are doubtful; see the notes after them.", "values": {"sites": {"V": {"Vzz_1e21_V_per_m2": -7.08, "asymmetry": 0.87, "Vzz_axis": "towards a neighbouring C", "isotope": "51V", "quadrupole_coupling_size_MHz": 8.91, "highest_NQR_line_MHz": 1.75}, "C": {"Vzz_1e21_V_per_m2": 1.27, "asymmetry": 0.0}}}, "structure": {"origin_choice": 2, "cell": {"a": 6.557, "c": 5.483}, "sites": [["V", "16h", 0, 0.0512, 0.2119], ["C", "4a", 0, 0.75, 0.125]], "relaxed_in": "r²SCAN", "starting_structure": "a calculated one from the Alexandria database"}, "ground_state": {"method": "r²SCAN", "program": "dft", "energy_above_hull_meV_per_atom": 95, "magnetic_order": "none"}, "notes_on_the_results": {"notes": ["By Löwdin's projections, V's d orbitals hold 3.95 electrons, and dxy + dx²−y² − (dxz + dyz)/2 − dz² is −0.14, with z along the axis of Vzz. These counts move charge from anions to cations, so they compare only between sites with like neighbours, and to about 0.03 electron. A positive imbalance makes Vzz more positive, but uneven p orbitals, which aren't counted, often outweigh it.", "At C, a coarser mesh of k-points may change the gradient by up to a quarter, or by 0.04 × 10²¹ V/m² where it is small.", "Where the asymmetry is near 1, Vzz's sign and axis say little."]}, "run_times": {"this_property": ["r²SCAN single point with electric field gradients, 2 runs (10 atoms): 8 s (12×12×12 k-mesh) and 10 s (15×15×15 k-mesh) on 16 vCPUs (AMD EPYC).", "r²SCAN single point (10 atoms, 9×9×9 k-mesh): 18 s on 4 vCPUs (AMD EPYC).", "Together these used 6.0 vCPU-minutes."]}}